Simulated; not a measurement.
{"formula": "MoCr2B4", "space_group": "Immm", "property": "orbital make-up of the electronic states", "method": {"name": "r²SCAN, with Löwdin's projections of the states", "program": "our DFT code", "known_error": "In our tests on 61 crystals, our DFT code and VASP agreed within 0.05 eV on a centre and 1 point on a share nine times in ten, but another choice of orbitals often changes a share by 10 to 60% of itself, and typically moves a centre by 0.1 eV, or by 0.3 for an early metal's d and 0.7 for a metal's p."}, "notes": ["Our DFT code projects the states on free atoms' orbitals, made orthogonal by Löwdin's method, and our own script averages over energy, so counts and shares are approximate.", "A shell's centre is the mean energy of the middle 80% of its filled states, over all its element's atoms, and its marks are the means around their 10% and 90% points. Its count includes its share of the bonds, so a formally empty shell has one too.", "Energies are from the Fermi level, and states are counted down to −17 eV. A shell may have gaps between its marks, so its centre is a mean and needn't be a level. Weight in a distant band can pull a mark far out, and the centre too.", "Densities of states are of both spins, and are converged to about 5%, except beside narrow peaks and in dips. Those at the Fermi level are averaged over about 0.1 eV, so beside a steep edge they take in its tail.", "The rest of the states lies in shells that aren't named, such as most elements' outer s, or in no orbital, as between the atoms. Most metals' empty p shells aren't projected on, so their neighbours' counts and shares take in part of that weight.", "The remaining notes are on the crystal's structure and ground state.", "r²SCAN puts the magnetic metals Cr, Fe and Co too low in energy beside many of their compounds, so one that has been made can seem unstable, most of all where that element is among its competing phases.", "r²SCAN can give a metal moments that are too large, or that the real one lacks, and can choose the wrong order."], "values": {"filled_shells": {"Mo 4d": {"electrons_per_atom": 5.1, "centre_eV": -4.44, "lower_mark_eV": -9.6, "upper_mark_eV": -0.9}, "Cr 3d": {"electrons_per_atom": 5.1, "centre_eV": -2.59, "lower_mark_eV": -6.0, "upper_mark_eV": -0.5}, "B 2p": {"electrons_per_atom": 2.5, "centre_eV": -5.67, "lower_mark_eV": -10.3, "upper_mark_eV": -2.7}}, "states_at_the_fermi_level_per_eV_per_atom": 0.33, "mean_states_per_eV_per_atom_in_ranges_from_the_fermi_level": {"−1.5 to 0 eV": 0.43, "−0.3 to 0 eV": 0.36, "0 to 0.3 eV": 0.33, "0 to 1.5 eV": 0.51}, "shares_at_the_fermi_level_percent": {"Cr 3d": 61, "Mo 4d": 22, "B 2p": 14, "the rest": 3}, "states_at_the_fermi_level_per_eV_per_atom_of_its_element": {"Mo 4d": 0.5, "Cr 3d": 0.71, "B 2p": 0.082}}, "structure": {"cell": {"a": 2.974, "b": 3.147, "c": 13.049}, "sites": [["Mo", "2a", 0, 0, 0], ["Cr", "4j", 0.5, 0, 0.1857], ["B", "4i", 0, 0, 0.4294], ["B", "4j", 0.5, 0, 0.3557]], "relaxed_in": "r²SCAN", "starting_structure": "a calculated one from the Alexandria database"}, "ground_state": {"method": "r²SCAN", "program": "our DFT code", "energy_above_hull_meV_per_atom": 22, "magnetic_order": "antiferromagnetic"}, "notes_on_the_results": {"notes": ["Within 1.5 eV of the Fermi level the density of states, per eV and atom and averaged over about 0.1 eV, is highest (0.75) at +1.40 eV. Within 1.5 eV of the Fermi level it is lowest (0.22) at −1.35 eV."]}, "run_times": {"this_property": ["Our DFT code, r²SCAN single point with density of states (14 atoms, 864 k-points, 5,292-point k-mesh for the density of states, spin-polarised): 2.6 min on 16 vCPUs (AMD EPYC)."]}}